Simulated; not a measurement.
{"material": "amorphous SiO₂/largely crystalline HfO₂ with an oxide layer of 75% Sm and 25% P", "family": "dipole layers between amorphous silica and largely crystalline hafnia", "design": {"dopant": "Sm", "codopant": "P", "share": 25}, "added_cations_1e14_per_cm2": {"P": 1.81, "Sm": 5.44}, "method": "Learned potentials made this structure. NEP89 quenched the two films, and PET-MAD relaxed them, and then, with every mass set to 25 u, melted the middle of the stack at 5000 K, held it at 3200 K for 4.5 ps, cooled it to 1400 K in 9 ps and then to 100 K, and relaxed it. r²SCAN in our DFT code at 500 eV (PAW, Γ point, dipole correction) then relaxed it for up to 12 steps, towards 0.12 eV/Å. Atoms tagged 0 stayed where the potentials put them, and those tagged 2 moved as one body. The undoped stacks' and crystalline oxides' values were calculated beforehand in our DFT code, with the same PAW files. A threshold shift is the vacuum step of a blank, which is the same stack with a layer of HfO₂, less this stack's. The learned potential is poor for open 4f shells, so it melted Y in place of Sm, and only the DFT relaxation tells the two apart. There Sm is trivalent, with its 4f electrons held in the core, so their levels are left out of the gap. In trials with P alone, no chain of bonds joined the silica to the hafnia in 3 of 16 cells. The shift of such a cell is that of two separate faces with the oxide between them, and not of a bonded gate stack.", "check_against_measurements": "This method missed its check: for six elements, differences between mean shifts were 0.32 V off, where 0.25 was allowed and predicting no change gives 0.44. That supports a large change's direction, and not its size. The other quantities are unchecked. No measured shift was compared for P. No measured shift was compared for Sm.", "limits": "There is no silicon channel, gate metal or fixed charge, and the layer was put at the interface by hand. The potentials have no explicit long-range electrostatics. PET-MAD's energies favour large dipoles more than r²SCAN's do, so it probably exaggerates differences between layers. The slab's free faces can set its gap. The melt's height is fixed by an assumed volume for each oxide, which the added thickness mostly repeats.", "note": "This is one small glass. Its step scatters from glass to glass by 0.6 to 1.2 V, depending on the layer, so only the mean of many is a prediction. A state's shares are as our DFT code divides it among the atoms, and another division would give other shares.", "caution": "Some of these results are doubtful; see the notes after them.", "zero_of_the_shifts": "The blank only adds HfO₂ to HfO₂, which should shift nothing, yet its vacuum step lies 0.26 ± 0.05 V from that of the stack with no layer, for an unknown cause. So the zero of these shifts is unsure by about that much, and those from the blank were mostly more negative than the measured ones.", "threshold_shift_of_all_cells_V": {"mean": -0.531, "standard_error": 0.08, "cells": 126, "mean_from_the_stack_with_no_layer": -0.278}, "r2SCAN": {"vacuum_step_hafnia_less_silica_eV": -1.451, "slab_gap_eV": 4.205, "highest_filled_state_shares": {"Si": 0.0, "O": 0.94, "Hf": 0.05, "Sm": 0.01, "P": 0.0}, "lowest_empty_state_shares": {"Si": 0.0, "O": 0.39, "Hf": 0.6, "Sm": 0.0, "P": 0.0}, "threshold_shift_V": -0.075, "largest_force_left_eV_per_angstrom": 0.111, "dopants": {"P": {"effective_coordination_number": 3.94, "oxygen_bond_angstrom": 1.544, "share_of_its_oxygens_on_Si": 0.0, "share_of_its_oxygens_on_Hf": 0.62}, "Sm": {"effective_coordination_number": 5.88, "oxygen_bond_angstrom": 2.361, "share_of_its_oxygens_on_Si": 0.35, "share_of_its_oxygens_on_Hf": 0.77}}, "Si_O_Si_bridges": 42, "oxygens_on_one_Si": 12, "O_O_bonds": 0}, "structure_from_the_learned_potentials": {"cell_angstrom": [10.5, 10.5, 30.0], "elements": "Si Si O O Si O Si O Si Si O O O O O O Si O O Si O O Si O O O O O Si O O O O Si O O Si Si O O Si O Si Si O O Si Si O O O O O O Si O O O O O O O Si O O Si O Si Si O O Si O O O Hf Hf O Hf Hf O Hf Hf O O O O O O Hf O O O O O O O O O Hf Hf O O O Hf Hf O O O Hf O O O O Hf O Hf O O Hf Hf O Hf Hf Hf Hf O O O O O Hf O Hf O O O O O Hf O O O Hf O O Sm O Sm O P O P O Sm O Sm Sm O O Sm O O O O O", "tags": "1010111100011110001000011011000000011001111000111010100111000110000100011122122211121221221112212221211211121222212111221211212111222211212111221111111111111111111111", "positions_angstrom": [[9.773, 4.138, 13.738], [3.743, 7.962, 6.42], [5.12, 6.506, 15.984], [6.683, 7.696, 8.315], [9.733, 5.034, 11.088], [9.768, 8.843, 10.993], [6.742, 0.928, 12.097], [2.71, 5.613, 9.479], [7.82, 4.75, 7.473], [2.595, 2.684, 7.75], [5.491, 1.182, 6.587], [0.239, 1.45, 11.147], [6.168, 5.515, 13.34], [10.47, 7.638, 14.498], [6.051, 10.378, 11.011], [7.615, 5.301, 8.992], [2.109, 6.927, 8.73], [10.08, 1.79, 8.586], [6.297, 6.663, 10.792], [6.416, 6.373, 9.2], [4.412, 10.348, 8.549], [3.906, 3.559, 8.069], [4.159, 0.345, 7.012], [6.396, 2.446, 11.594], [5.424, 2.96, 15.39], [9.396, 4.462, 7.31], [4.211, 2.718, 12.995], [4.152, 1.53, 10.629], [6.806, 7.455, 6.704], [1.114, 6.364, 7.598], [6.284, 1.548, 9.083], [2.072, 2.208, 9.186], [2.573, 7.153, 5.568], [4.028, 4.717, 9.19], [5.128, 5.672, 8.537], [10.413, 3.816, 10.218], [10.212, 7.906, 9.796], [6.64, 1.864, 7.518], [7.368, 5.939, 6.448], [0.279, 3.586, 14.864], [9.767, 1.364, 12.463], [9.24, 2.81, 12.926], [4.3, 7.198, 17.212], [9.496, 8.738, 6.776], [3.752, 9.564, 6.12], [1.523, 3.654, 7.076], [4.952, 1.925, 14.256], [0.497, 2.341, 9.797], [4.493, 4.128, 10.64], [0.493, 5.216, 5.38], [8.162, 5.01, 11.557], [6.892, 3.44, 7.24], [8.334, 0.518, 12.196], [9.544, 8.254, 8.337], [1.056, 6.641, 6.006], [1.345, 7.967, 9.672], [9.943, 6.357, 10.212], [8.567, 4.792, 14.658], [3.296, 7.754, 7.985], [2.926, 1.389, 6.859], [8.011, 1.134, 7.12], [10.482, 0.498, 13.631], [4.787, 2.78, 11.471], [10.473, 7.84, 5.823], [5.292, 7.533, 6.088], [9.605, 1.288, 7.092], [10.063, 10.273, 6.71], [5.185, 0.595, 9.793], [0.107, 3.94, 6.372], [7.954, 8.522, 6.233], [10.096, 2.412, 5.984], [7.081, 6.106, 12.131], [3.059, 6.165, 17.511], [0.647, 9.241, 20.998], [2.018, 4.027, 22.803], [8.738, 0.526, 24.184], [7.121, 2.288, 19.168], [4.736, 7.532, 22.609], [3.491, 0.528, 24.194], [6.152, 2.278, 23.084], [7.168, 0.028, 19.208], [4.36, 0.104, 16.778], [1.804, 2.324, 18.181], [9.988, 4.03, 22.598], [0.576, 2.442, 20.975], [9.987, 0.529, 22.602], [4.787, 2.282, 24.561], [3.459, 9.1, 20.185], [4.737, 0.532, 22.606], [0.904, 5.778, 23.084], [0.451, 4.116, 18.761], [8.668, 5.988, 20.316], [9.925, 10.359, 18.717], [9.986, 7.53, 22.599], [2.017, 7.53, 22.804], [7.88, 1.944, 17.354], [10.035, 2.281, 24.558], [7.595, 9.279, 24.608], [7.594, 5.774, 24.613], [7.058, 6.164, 15.057], [6.152, 9.278, 23.086], [2.738, 2.988, 16.513], [5.732, 4.009, 18.819], [2.344, 2.279, 24.62], [9.977, 7.526, 20.518], [10.281, 0.599, 20.502], [8.258, 7.773, 15.64], [2.345, 9.279, 24.619], [0.786, 7.353, 18.993], [3.489, 7.529, 24.196], [7.266, 0.528, 22.793], [4.737, 4.036, 22.609], [2.017, 0.529, 22.806], [2.185, 0.468, 16.979], [0.904, 2.278, 23.088], [5.858, 2.327, 20.873], [7.071, 5.757, 19.015], [3.297, 5.87, 20.498], [10.036, 9.275, 24.559], [8.74, 7.525, 24.185], [9.743, 3.966, 20.471], [7.593, 2.276, 24.607], [3.804, 0.665, 20.436], [4.494, 7.466, 20.521], [0.903, 9.278, 23.087], [1.829, 5.602, 19.115], [7.267, 4.028, 22.794], [4.485, 1.086, 18.59], [5.237, 7.065, 18.593], [7.287, 5.408, 16.982], [7.263, 7.526, 22.801], [3.489, 4.028, 24.195], [10.036, 5.776, 24.556], [8.74, 4.026, 24.183], [0.624, 5.708, 20.943], [3.673, 8.691, 17.084], [4.786, 5.779, 24.57], [1.848, 0.71, 19.574], [2.344, 5.779, 24.615], [4.441, 3.922, 20.503], [6.117, 8.972, 20.834], [8.712, 2.051, 20.387], [4.788, 9.281, 24.565], [6.15, 5.776, 23.092], [3.269, 2.422, 21.025], [10.208, 8.821, 16.684], [1.383, 9.375, 18.255], [7.806, 7.301, 12.994], [9.361, 8.823, 13.011], [3.84, 0.922, 14.939], [7.392, 9.217, 19.972], [10.45, 5.068, 12.574], [9.829, 7.539, 15.886], [3.073, 3.886, 18.889], [8.258, 10.289, 17.165], [0.202, 2.16, 17.032], [1.46, 1.702, 15.211], [4.459, 4.195, 16.889], [8.258, 4.027, 18.991], [8.61, 9.294, 20.899], [9.314, 3.937, 16.801], [10.068, 6.236, 16.63], [6.108, 0.915, 13.6], [7.7, 8.068, 18.986], [5.92, 5.789, 20.855], [6.186, 10.086, 16.543]]}, "structure_after_r2SCAN": {"cell_angstrom": [10.5, 10.5, 30.0], "elements": "Si Si O O Si O Si O Si Si O O O O O O Si O O Si O O Si O O O O O Si O O O O Si O O Si Si O O Si O Si Si O O Si Si O O O O O O Si O O O O O O O Si O O Si O Si Si O O Si O O O Hf Hf O Hf Hf O Hf Hf O O O O O O Hf O O O O O O O O O Hf Hf O O O Hf Hf O O O Hf O O O O Hf O Hf O O Hf Hf O Hf Hf Hf Hf O O O O O Hf O Hf O O O O O Hf O O O Hf O O Sm O Sm O P O P O Sm O Sm Sm O O Sm O O O O O", "tags": "1010111100011110001000011011000000011001111000111010100111000110000100011122122211121221221112212221211211121222212111221211212111222211212111221111111111111111111111", "positions_angstrom": [[9.997, 4.104, 13.564], [3.743, 7.962, 6.42], [5.506, 6.538, 15.776], [6.683, 7.696, 8.315], [9.81, 5.032, 10.975], [9.76, 8.846, 10.929], [6.875, 0.906, 11.899], [2.711, 5.612, 9.482], [7.82, 4.75, 7.473], [2.595, 2.684, 7.75], [5.491, 1.182, 6.587], [0.379, 1.463, 11.135], [6.374, 5.38, 13.365], [10.951, 7.528, 14.129], [6.115, 10.33, 10.906], [7.615, 5.301, 8.992], [2.109, 6.927, 8.73], [10.08, 1.79, 8.586], [6.309, 6.609, 10.806], [6.416, 6.373, 9.2], [4.412, 10.348, 8.549], [3.906, 3.559, 8.069], [4.159, 0.345, 7.012], [6.488, 2.441, 11.478], [5.537, 2.31, 15.513], [9.396, 4.462, 7.31], [4.419, 2.71, 13.014], [4.194, 1.509, 10.664], [6.806, 7.455, 6.704], [1.114, 6.364, 7.598], [6.284, 1.548, 9.083], [2.072, 2.208, 9.186], [2.573, 7.153, 5.568], [4.028, 4.717, 9.19], [5.128, 5.672, 8.537], [10.43, 3.805, 10.106], [10.241, 7.911, 9.76], [6.64, 1.864, 7.518], [7.368, 5.939, 6.448], [0.539, 3.479, 14.603], [9.821, 1.371, 12.373], [9.301, 2.822, 12.807], [4.744, 7.27, 17.007], [9.496, 8.738, 6.776], [3.752, 9.564, 6.12], [1.523, 3.654, 7.076], [5.101, 1.657, 14.094], [0.525, 2.335, 9.767], [4.509, 4.116, 10.636], [0.493, 5.216, 5.38], [8.264, 5.003, 11.488], [6.892, 3.44, 7.24], [8.455, 0.553, 11.931], [9.544, 8.254, 8.337], [1.056, 6.641, 6.006], [1.371, 7.994, 9.66], [9.998, 6.349, 10.102], [8.871, 4.835, 14.496], [3.296, 7.754, 7.985], [2.926, 1.389, 6.859], [8.011, 1.134, 7.12], [10.445, 0.487, 13.585], [4.883, 2.776, 11.439], [10.473, 7.84, 5.823], [5.292, 7.533, 6.088], [9.605, 1.288, 7.092], [10.063, 10.273, 6.71], [5.191, 0.578, 9.773], [0.107, 3.94, 6.372], [7.954, 8.522, 6.233], [10.096, 2.412, 5.984], [7.149, 6.027, 12.097], [3.45, 6.318, 17.357], [1.079, 9.18, 20.701], [2.438, 4.005, 22.495], [9.158, 0.504, 23.877], [7.441, 2.206, 18.863], [5.156, 7.51, 22.302], [3.911, 0.506, 23.887], [6.572, 2.256, 22.777], [7.654, -0.06, 18.823], [4.959, 0.217, 16.514], [2.116, 2.287, 17.905], [10.408, 4.008, 22.291], [0.978, 2.411, 20.666], [10.407, 0.507, 22.295], [5.207, 2.259, 24.253], [3.876, 9.076, 19.865], [5.157, 0.51, 22.299], [1.324, 5.756, 22.777], [0.783, 4.082, 18.453], [9.092, 5.875, 20.132], [10.392, 10.168, 18.465], [10.406, 7.507, 22.292], [2.437, 7.508, 22.497], [8.209, 2.017, 17.035], [10.455, 2.259, 24.251], [8.015, 9.257, 24.301], [8.014, 5.752, 24.306], [7.435, 6.26, 14.913], [6.572, 9.256, 22.779], [2.864, 3.104, 16.199], [6.082, 4.008, 18.521], [2.764, 2.256, 24.312], [10.284, 7.536, 20.196], [10.694, 0.54, 20.203], [8.841, 7.842, 15.383], [2.765, 9.257, 24.312], [1.081, 7.28, 18.704], [3.909, 7.506, 23.889], [7.686, 0.506, 22.485], [5.157, 4.013, 22.301], [2.437, 0.506, 22.499], [2.764, 0.595, 16.844], [1.324, 2.256, 22.78], [6.29, 2.336, 20.614], [7.486, 5.724, 18.815], [3.709, 5.85, 20.191], [10.456, 9.252, 24.251], [9.16, 7.502, 23.878], [10.112, 3.903, 20.191], [8.013, 2.254, 24.3], [4.258, 0.671, 20.187], [4.9, 7.446, 20.238], [1.323, 9.255, 22.78], [2.163, 5.584, 18.863], [7.687, 4.006, 22.487], [5.15, 1.075, 18.412], [5.714, 7.096, 18.355], [7.755, 5.527, 16.807], [7.683, 7.504, 22.493], [3.909, 4.006, 23.888], [10.456, 5.753, 24.248], [9.16, 4.003, 23.876], [1.049, 5.658, 20.645], [4.223, 8.794, 16.869], [5.206, 5.757, 24.263], [2.307, 0.707, 19.346], [2.764, 5.757, 24.308], [4.831, 3.934, 20.204], [6.546, 8.981, 20.517], [9.124, 1.946, 20.011], [5.208, 9.259, 24.258], [6.57, 5.754, 22.784], [3.699, 2.42, 20.74], [10.93, 8.816, 16.262], [2.029, 9.275, 18.066], [7.855, 7.254, 12.949], [9.489, 8.806, 13.018], [4.002, 0.567, 14.568], [7.852, 9.209, 19.695], [10.63, 5.038, 12.394], [10.427, 7.519, 15.572], [3.428, 3.855, 18.582], [8.915, 10.398, 16.743], [0.474, 1.904, 16.812], [1.776, 1.524, 14.934], [4.714, 4.185, 16.596], [8.569, 3.964, 18.792], [9.022, 9.365, 20.674], [9.678, 3.901, 16.591], [10.622, 6.23, 16.326], [6.328, 0.816, 13.416], [8.259, 7.948, 18.884], [6.31, 5.763, 20.594], [6.718, 10.052, 16.216]]}, "notes_on_the_results": {"known_limit": "Where our DFT code holds a lanthanide's 4f shell in the core, it uses pslibrary's PAW files with an added f projector. That projector was set by agreement with VASP, so a repeat in VASP isn't wholly independent. "}, "run_times": ["melt and quench of 2 cells with the learned potential PET-MAD, 64 runs (166 atoms): 2,978 to 6,451 s each on 4 vCPUs (AMD EPYC, Intel Xeon).", "r²SCAN relaxation in our DFT code, 128 runs (166 atoms): 169 to 1,270 s each on 16 vCPUs (AMD EPYC, Intel Xeon).", "HSE06 single point in our DFT code, 3 runs (166 atoms): 434 to 578 s each on 16 vCPUs (AMD EPYC)."]}